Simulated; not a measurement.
{"material": "amorphous Ta₈₀P₂₀", "nominal_atomic_percent": {"P": 20.0, "Ta": 80.0}, "how_its_cells_were_made": "The learned potential PET-MAD-S 1.6 cooled 6 melts of about 100 atoms (starting temperature 3300 to 3500 K) at 36 to 38 K/ps, with its pressure corrected to DFT's, to 45% of their starting temperature, and then to 300 K in a few ps. VASP, in r²SCAN at one k-point, without spin, then relaxed each glass's atoms and volume at 0 K. So fast a quench leaves more disorder than a real glass has, and the composition may really crystallise or unmix.", "cells": 6, "density": {"method": "The volume that VASP's r²SCAN gave after the learned potential's quench.", "known_error": "Against 31 measured amorphous metals it was 3% high on average, and its root-mean-square error in a change was 9%.", "g_per_cm3": 14.6}, "resistivity": {"method": "Calculated by the Kubo–Greenwood formula, in r²SCAN without spin, by our plane-wave PAW DFT code, at 500 eV on a shifted 3×3×3 mesh. The formula's delta function is broadened to a half-width of 0.1 eV at 1/e of its height. The cells' conductivities are averaged over the axes and then over the cells. The structure is VASP's relaxed one, with no thermal motion, so the temperature enters only by the Fermi function. Spin–orbit coupling, localisation beyond the cell, and a real sample's impurities, voids and surfaces are left out.", "known_error": "It narrowly missed our bar on 93 measured amorphous metals with under 40% of Mn, Fe and Co. It was about 10% low on average, and the root-mean-square error of the logarithm was 26% (32% among films), against 53% for one constant. By a split made afterwards, the 71 that are based on transition metals give 21% against 28%, with 83% of clearly different pairs in the right order, where our bar is 85%. All ten that measure over 300 µΩ cm came out at 0.4 to 0.7 of that. Only one of the 93 held nitrogen, and none was a boride or phosphide of an early transition metal.", "numerical_tests": "In tests on other cells, a 4×4×4 mesh moved seven resistivities by −2 to +7%. In PBEsol, 200 atoms moved three glasses' by about 1%, and raised a better conductor's by 19%. Our own sum on VASP's matrix elements agreed within 3% in three cells, in r²SCAN and PBEsol.", "cautions": ["Some of these results are doubtful; see the notes after them."], "at_300_k_microohm_cm": 191.0, "its_standard_error_over_the_cells": 4.0, "by_cell_microohm_cm": {"1": 189.0, "2": 188.0, "3": 188.0, "4": 208.0, "5": 180.0, "6": 196.0}, "at_other_broadenings_microohm_cm": {"0.05 eV": 206.0, "0.2 eV": 177.0, "0.4 eV": 171.0}, "notes_on_the_results": {"cautions": ["In cells 1, 2, 3, 4, 5 and 6, the program found no broadening at which the conductivity is level at 300 K.", "Among the checked alloys that were calculated at 100 to 200 µΩ cm, one constant did as well as this method (22%), so a small difference from another such alloy may not be real."]}}, "thermal_conductivity": {"method": "The electrons' part is from the same Kubo–Greenwood sums, in r²SCAN without spin, by our plane-wave PAW DFT code. The vibrations' part is by the harmonic theory of Allen and Feldman, in r²SCAN without spin, by our plane-wave PAW DFT code. That relaxed the atoms of cells 1 and 2 again, and found the force constants by perturbation theory, at 500 eV and Γ with the levels smeared by 0.2 eV. They were interpolated to 4×4×4 wavevectors, and the theory's delta function was given a standard deviation of 0.45 meV. The structure is frozen at every temperature. Anharmonicity and the long free paths of sound waves are left out.", "known_error": "It failed our check on 17 totals from laboratories, with a root-mean-square error of the logarithm of 44%, against 42% for a guess from one resistivity for all. Without one paper's three Fe–Sn films, whose values are indirect, those are 27 and 39%. By a split made afterwards, the seven non-magnetic ones, all bulk glasses of Zr or Pd, give 9 and 15%, but are too few to judge by. The electrons' part has the resistivity's error. In five non-magnetic glasses the vibrations' part was 0.4 to 0.8 of what the measured total leaves after the Wiedemann–Franz law. Only room temperature was compared.", "total_at_300_k_w_per_m_k": 4.4, "electrons_part_at_300_k_w_per_m_k": 3.91, "their_lorenz_number_v2_per_k2": 2.5e-08, "vibrations_part_at_300_k_w_per_m_k": 0.48, "total_by_temperature_w_per_m_k": {"100 K": 1.68, "150 K": 2.37, "200 K": 3.04, "250 K": 3.71, "300 K": 4.4, "400 K": 5.79, "500 K": 7.22, "600 K": 8.67}}, "thermopower": {"method": "The same Kubo–Greenwood sums, in r²SCAN without spin, by our plane-wave PAW DFT code.", "known_error": "It isn't converged in the mesh or the broadening, and halving or doubling that flipped its sign in about a third of 270 alloys. In three papers' nine glasses, eight of them based on Ca or Ga, its sign was right, and its root-mean-square error was 4 µV/K, against 6 for guessing zero. It didn't follow their changes with composition.", "at_300_k_microvolt_per_k": -0.4, "its_standard_error_over_the_cells": 1.0, "at_other_broadenings_microvolt_per_k": {"0.05 eV": 0.9, "0.2 eV": -0.1}}, "density_of_states": {"method": "Our sums over the same levels, in r²SCAN without spin, by our plane-wave PAW DFT code, each broadened by exp(−x²/s²) with s = 0.15 eV, and counting both spins.", "known_error": "It wasn't checked against measurements. A measured Sommerfeld coefficient is larger than the bare one, by the electrons' coupling to vibrations and spins.", "at_the_fermi_level_per_ev_and_atom": 0.6, "bare_sommerfeld_coefficient_mj_per_k2_and_mole_of_atoms": 1.4, "by_depth_below_the_fermi_level_per_ev_and_atom": {"0.5 eV": 0.76, "1 eV": 0.92, "1.5 eV": 1.02, "2 eV": 1.02, "2.5 eV": 0.87, "3 eV": 0.74, "3.5 eV": 0.63, "4 eV": 0.45, "4.5 eV": 0.31, "5 eV": 0.48, "5.5 eV": 0.44, "6 eV": 0.4, "6.5 eV": 0.39, "7 eV": 0.35, "7.5 eV": 0.15, "8 eV": 0.0}}, "thermodynamics": {"method": "Our harmonic sums over the modes of cells 1 and 2, in r²SCAN without spin, by our plane-wave PAW DFT code, at constant volume and with no part for electrons or spins.", "known_error": "They weren't checked against measurements. They leave out anharmonicity, expansion, the glass transition and the configurational entropy.", "heat_capacity_j_per_g_k": {"100 K": 0.109, "150 K": 0.132, "200 K": 0.144, "250 K": 0.15, "300 K": 0.154, "400 K": 0.159, "500 K": 0.161, "600 K": 0.162}, "vibrational_entropy_at_300_k_j_per_k_and_mole_of_atoms": 35.9, "zero_point_energy_mev_per_atom": 30.8}, "run_times": ["r²SCAN ground state and Kubo–Greenwood sums in our DFT code, 6 runs (100 atoms): 255 to 309 s each on 16 vCPUs (AMD EPYC).", "r²SCAN relaxation, perturbation theory and Allen–Feldman sums in our DFT code, 2 runs (100 atoms): 787 to 850 s each on 16 vCPUs (AMD EPYC)."]}